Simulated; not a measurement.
{"formula": "Sr8Bi5Cl", "space_group": "I-4", "property": "orbital make-up of the electronic states", "method": {"name": "r²SCAN+rVV10, with Löwdin's projections of the states", "program": "our DFT code", "known_error": "In our tests on 61 crystals, our DFT code and VASP agreed within 0.05 eV on a centre and 1 point on a share nine times in ten, but another choice of orbitals often changes a share by 10 to 60% of itself, and typically moves a centre by 0.1 eV, or by 0.3 for an early metal's d and 0.7 for a metal's p."}, "notes": ["Our DFT code projects the states on free atoms' orbitals, made orthogonal by Löwdin's method, and our own script averages over energy, so counts and shares are approximate.", "A shell's centre is the mean energy of the middle 80% of its filled states, over all its element's atoms, and its marks are the means around their 10% and 90% points. Its count includes its share of the bonds, so a formally empty shell has one too.", "Energies are from the valence-band top, and states are counted down to −17 eV. A shell may have gaps between its marks, so its centre is a mean and needn't be a level. Weight in a distant band can pull a mark far out, and the centre too.", "The shares of the highest filled and the lowest empty state are means over any states that are degenerate with them. Those within 0.3 eV can differ, since a flatter band nearby can outweigh that state.", "The empty d shell of Sr is projected on for the shares, and not for the counts.", "The d shell of Sr is wide enough to take in part of the neighbours' states, so its weight in the filled states can be too high.", "These states are calculated without spin–orbit coupling, which would split Bi 6p, and could mix or swap the make-up of the band edges.", "The remaining notes are on the crystal's structure and ground state.", "The ground state's two gaps alone don't show whether spin–orbit coupling has inverted the bands.", "Without spin–orbit coupling, the gap in r²SCAN+rVV10 of a compound of Pb, Bi or Po can be far wider than the real one, as it is in PbTe and Bi₂Te₃.", "With spin–orbit coupling a gap in r²SCAN+rVV10 is usually too narrow, unless the bands are inverted, so it needn't be nearer the real one than the gap without."], "caution": "Some of these results are doubtful; see the notes after them.", "structure": {"cell": {"a": 9.995, "c": 10.17}, "sites": [["Sr", "8g", 0.0674, 0.1803, 0.2976], ["Sr", "8g", 0.0776, 0.3161, 0.9292], ["Bi", "2a", 0, 0, 0], ["Bi", "8g", 0.1299, 0.2498, 0.6152], ["Cl", "2c", 0, 0.5, 0.25]], "relaxed_in": "r²SCAN+rVV10", "starting_structure": "a calculated one from the Alexandria database"}, "values": {"filled_shells": {"Bi 6s": {"electrons_per_atom": 1.8, "centre_eV": -9.93, "lower_mark_eV": -10.1, "upper_mark_eV": -9.7}, "Bi 6p": {"electrons_per_atom": 4.9, "centre_eV": -1.37, "lower_mark_eV": -2.4, "upper_mark_eV": -0.5}, "Cl 3p": {"electrons_per_atom": 5.8, "centre_eV": -5.37, "lower_mark_eV": -5.5, "upper_mark_eV": -5.2}}, "shares_within_0.3_eV_of_the_valence_band_top_percent": {"Bi 6p": 72, "Sr 4d": 24, "Cl 3p": 1, "the rest": 3}, "shares_within_0.3_eV_of_the_conduction_band_bottom_percent": {"Sr 4d": 39, "Bi 6s": 11, "Bi 6p": 7, "the rest": 43}, "shares_of_the_highest_filled_state_percent": {"Bi 6p": 77, "Sr 4d": 18, "Cl 3p": 1, "the rest": 3}, "shares_of_the_lowest_empty_state_percent": {"Sr 4d": 27, "Bi 6s": 17, "Bi 6p": 1, "the rest": 56}}, "ground_state": {"method": "r²SCAN+rVV10", "program": "our DFT code", "energy_above_hull_meV_per_atom": 43, "magnetic_order": "none"}, "notes_on_the_results": {"notes": ["The rest of the states lies in shells that aren't named, such as most elements' outer s, or in no orbital, as between the atoms. At the conduction-band bottom it is so large that the named shells are a poor description. Most metals' empty p shells aren't projected on, so their neighbours' counts and shares take in part of that weight."]}, "run_times": {"this_property": ["Our DFT code, r²SCAN+rVV10 single point with density of states, 2 runs (14 atoms, 4×4×4 k-mesh, 8×8×8 k-mesh for the density of states): 42 to 57 s each on 16 vCPUs (AMD EPYC).", "Of these, the runs added for the analysis of the shells (methods run: r²SCAN+rVV10) used 11 vCPU-minutes.", "Of these, the runs added for the analysis of the band edges (methods run: r²SCAN+rVV10) used 15 vCPU-minutes.", "A calculation may also rest on runs that weren't added for it."]}}